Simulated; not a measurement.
{"formula": "Na3Sb", "space_group": "Fm-3m", "property": "Seebeck coefficient against doping and temperature", "of": {"carriers": "holes"}, "method": {"name": "Boltzmann equation at a constant relaxation time, on HSE06's bands with spin–orbit coupling, as our own script fitted them to its levels and r²SCAN's", "program": "The DFT code and BoltzTraP2 26.3.1", "known_error": "In our only tests with gaps over 1 eV in r²SCAN, on three oxides and TiCoSb, whose gaps reach 2.2 eV, it fell short of all 14 measured coefficients, typically by a third."}, "notes": ["BoltzTraP2 interpolated the bands from 101 k-points that symmetry leaves distinct, and misses further points near the edges by about 1 meV.", "Each mass is that of one parabolic band with as many holes and the same conductivity or Seebeck coefficient. Those are of the holes alone, and count the undoped crystal's own among them.", "While one sign of carrier conducts, the coefficient depends on how the relaxation time changes with energy, and not on its length. The second set of values has scattering in proportion to the density of states, which in doped crystals missed measurements by more, nearly always falling short, and sometimes had the wrong sign.", "Doping only moves the Fermi level in the static crystal's bands, which is crude at 10²¹ per cm³. Phonon drag and polarons are left out, and whether the crystal can be so doped or so heated isn't calculated.", "The remaining notes are on the crystal's structure and ground state.", "Without spin–orbit coupling, a narrow gap in r²SCAN+rVV10 of a compound of Sb, Te, Hg or Tl can be too wide as well as too narrow.", "With spin–orbit coupling a gap in r²SCAN+rVV10 is usually too narrow, so it needn't be nearer the real one than the gap without."], "caution": "Some of these results are doubtful; see the notes after them.", "values": {"net_doping_per_cm3": [1e+18, 1e+19, 1e+20, 1e+21], "seebeck_coefficient_microvolt_per_K": {"300 K": [544, 347, 167, 59], "600 K": [650, 452, 262, 111], "900 K": [563, 516, 323, 152]}, "seebeck_coefficient_with_scattering_by_density_of_states_microvolt_per_K": {"300 K": [481, 286, 114, 26], "600 K": [577, 382, 193, 56], "900 K": [-249, 414, 248, 89]}, "conductivity_over_relaxation_time_1e18_per_ohm_m_s": {"300 K": [0.032, 0.32, 3.1, 26], "600 K": [0.029, 0.29, 2.9, 26], "900 K": [0.031, 0.27, 2.7, 25]}, "undoped_seebeck_coefficient_microvolt_per_K": {"600 K": -618, "900 K": -416}, "undoped_seebeck_coefficient_with_scattering_by_density_of_states_microvolt_per_K": {"600 K": -769, "900 K": -512}, "undoped_conductivity_over_relaxation_time_1e18_per_ohm_m_s": {"600 K": 0.0005, "900 K": 0.023}, "undoped_carriers_of_each_sign_per_cm3": {"600 K": 2700000000000000.0, "900 K": 1.6e+17}, "fermi_level_below_the_valence_band_top_eV": {"300 K": [-0.1, -0.04, 0.04, 0.2], "600 K": [-0.26, -0.14, -0.01, 0.19], "900 K": [-0.44, -0.26, -0.08, 0.16]}, "conductivity_mass_in_electron_masses": {"300 K": [0.89, 0.89, 0.92, 1.1], "600 K": [0.97, 0.97, 0.99, 1.1], "900 K": [1.0, 1.0, 1.1, 1.1]}, "seebeck_mass_in_electron_masses": {"300 K": [1.5, 1.5, 1.5, 2.0], "600 K": [1.7, 1.7, 1.7, 2.1], "900 K": [1.9, 1.9, 1.9, 2.1]}, "highest_power_factor_over_relaxation_time_1e10_W_per_m_K2_s": {"300 K": 9.2, "600 K": 32, "900 K": 58}, "doping_at_that_power_factor_per_cm3": {"300 K": 3e+20, "600 K": 1e+21, "900 K": 1e+21}, "seebeck_coefficient_at_that_power_factor_microvolt_per_K": {"300 K": 106, "600 K": 111, "900 K": 152}, "gap_of_these_bands_eV": 0.96}, "structure": {"cell": {"a": 7.427}, "sites": [["Na", "4a", 0, 0, 0], ["Na", "8c", 0.25, 0.25, 0.25], ["Sb", "4b", 0.5, 0.5, 0.5]], "relaxed_in": "r²SCAN+rVV10", "starting_structure": "a calculated one from the Materials Cloud three-dimensional crystals database, as copied in the data set Massive Atomic Diversity"}, "ground_state": {"method": "r²SCAN+rVV10", "program": "dft", "energy_above_hull_meV_per_atom": 15, "magnetic_order": "none"}, "notes_on_the_results": {"notes": ["The bands are r²SCAN's, corrected by a fit to HSE06's own levels at 56 k-points. Near the edges the fit misses a point that is left out of it by about 1 meV, on average.", "The bands have a gap of 0.96 eV, against a gap of 1.03 eV in r²SCAN with spin–orbit coupling.", "Within 0.3 eV of their top, the valence bands have maxima at Γ (one valley, shared by 2 bands).", "The undoped crystal's own electrons and holes change the coefficient by 10 μV/K or more up to 10¹⁸ per cm³ at 900 K, and the second set's often at heavier doping and lower temperature too. Those values hang on the gap, and on giving electrons and holes the same relaxation time.", "The undoped values hang on the gap, and the coefficient above all on the assumption that electrons and holes have the same relaxation time. At 600 K they hold only for a perfect crystal, since a real one's defects can outnumber so few carriers. At 600 K the coefficient can be tens of μV/K off, since the sums count no state over 18 kT from the Fermi level. At 300 K the gap is too wide for the sums to give them.", "The highest power factor is sought among the dopings of 10¹⁷ to 10²¹ per cm³ that give the coefficient the carriers' own sign, and leave the Fermi level within 0.5 eV of the gap. At 600 and 900 K it is still rising at one of those limits.", "The remaining notes are on the crystal's structure and ground state.", "The crystal lies 15 meV per atom above another structure of this formula, a measured one (COD 1010292) in space group P6_3/mmc."]}, "run_times": {"this_property": ["r²SCAN single point, 2 runs (4 atoms): 4 s (5×5×5 k-mesh) and 6 s (7×7×7 k-mesh) on 4 vCPUs (AMD EPYC).", "r²SCAN single point with band energies, 5 runs (4 atoms, 5×5×5 k-mesh): from 4 s (bands at 12 k-points) to 6 s (bands at 29 k-points) on 4 vCPUs (AMD EPYC), summing to 25 s.", "r²SCAN+SOC single point with band energies, 6 runs (4 atoms, 5×5×5 k-mesh): from 8 s (bands at 7 k-points) to 18 s (bands at 70 k-points) on 4 vCPUs (Intel Xeon), summing to 62 s.", "Gaussian-process model of a hybrid's correction to the bands, 3 runs: 1 s each on 4 vCPUs (AMD EPYC), summing to 3 s.", "HSE06+SOC single point with band energies, 2 runs (4 atoms, 4×4×4 k-mesh, light settings): 26 s (bands at 20 k-points) and 51 s (bands at 28 k-points) on 16 vCPUs (Intel Xeon).", "BoltzTraP2, band interpolation and Boltzmann transport (4 atoms, 4 bands, 101 irreducible k-points): 7 s on 4 vCPUs (AMD EPYC).", "BoltzTraP2, band interpolation and search for valleys (4 atoms, 4 bands, 101 irreducible k-points): 7 s on 4 vCPUs (AMD EPYC).", "Together these used 28 vCPU-minutes."]}}